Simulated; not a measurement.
{"formula": "LaCo2In9", "space_group": "P6/mmm", "property": "magnetic ground state among collinear orders", "method": {"name": "r²SCAN", "program": "dft", "known_error": "On metals of V to Ni other than oxides and halides in our tests, it told rightly whether a magnet has a net moment or is an antiferromagnet in 82 of 96, made strong magnets' net moments 14% too large on average, and gave moments to 13 of 22 that have no magnetic order. Its competing phases and elements may have used any of our builds. Put on one zero, their energies agreed within 0.13 meV per atom in nine of ten, but about one magnetic run in fifty ended in another state."}, "notes": ["The moments are spins alone, and a site's is that within a sphere whose radius is about 0.4 of its atom's shortest bond.", "r²SCAN puts the magnetic metals Cr, Fe and Co too low in energy beside many of their compounds, so one that has been made can seem unstable, most of all where that element is among its competing phases.", "Plain r²SCAN's moments in the antiferromagnetic metals that we tested were about right where the measured ones are large, but 1 to 2 μB too high where those are about 2 μB or less. Plain r²SCAN also gives moments, small or large, to many metals that have no magnetic order."], "caution": "Some of these results are doubtful; see the notes after them.", "structure": {"cell": {"a": 8.671, "c": 4.184}, "sites": [["La", "1a", 0, 0, 0], ["Co", "2c", "1/3", "2/3", 0], ["In", "3f", 0.5, 0, 0], ["In", "6m", 0.2066, 0.4132, 0.5]], "relaxed_in": "r²SCAN", "starting_structure": "a guess, made by putting other elements into a known structure and scaling its cell"}, "values": {"magnetic_order": "antiferromagnetic", "kind_of_order_is_decided_in_this_method": false, "net_moment_μB_per_formula_unit": 0.0, "site_moments_μB": {"La": [0.04, -0.04], "Co": [0.58, -0.58]}, "list_of_orders": [{"order": "parallel spins (0.2 μB on Co)", "energy_meV_per_magnetic_atom": 0}, {"order": "the ground state's order (spins opposed in all of the Co–Co pairs at 4.18 Å)", "energy_meV_per_magnetic_atom": 0.8}, {"order": "no moments", "energy_meV_per_magnetic_atom": 9.5}]}, "ground_state": {"method": "r²SCAN", "program": "dft", "energy_above_hull_meV_per_atom": 84}, "notes_on_the_results": {"notes": ["By their coarse meshes of k-points, the list's energies can be several meV off.", "The magnetic order is undecided, since the lowest states are too close to rank with confidence. One of them has a net moment of 0.4 μB per formula unit, and the values are for another. Spins are opposed in all of the Co–Co pairs at 4.18 Å and in none at 5.01 Å. The spins form alternating (001) layers, 4.2 Å apart. DFT often gives a metal weak moments that the real one lacks, so this one's may not be real.", "This is the lowest state found from nine collinear starts. The list's distances and energies, per Co, are from rougher runs with fewer k-points, on the structure relaxed from parallel spins. With the full k-points, and relaxed only where that promised a gain, this state lies 0.7 meV per Co below parallel spins. Relaxing this order promised next to no gain, so its structure is the one to which the parallel start relaxed."]}}